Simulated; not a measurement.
{"formula": "AgCuAl2O4", "space_group": "P-6m2", "property": "doping limits", "method": {"name": "r²SCAN supercells of the charged native defects, at one k-point, corrected for their size, and set against HSE06's band edges", "program": "VASP 6.6.1, with our DFT code for the band edges and the permittivity, and pydefect 0.10.1 for the correction", "known_error": "Where two crystals' limits differed by 0.75 eV or more, the one with the lower value had reached the higher measured carrier density in 26 of 26 p-type pairs, mostly against three oxides, and 36 of 47 n-type ones, and in wide gaps the limits can be too hopeful by 0.7 eV or more."}, "notes": ["The limits are from vacancies of Ag, Cu, Al and O; interstitial Ag, Cu, Al and O; the antisites O on Ag, O on Cu, O on Al, Ag on O, Cu on O, Al on O, Al on Ag, Al on Cu, Ag on Al and Cu on Al. Net charges are in brackets, with any spin. With its electrons paired, each is taken at its usual charges, or, if it has none, at growing charges of both signs, up to one that is too great for it, and beyond 4 only as far as its ions' full charges lead. Unpaired electrons are tried where one of those states has a level for them. A listed state needn't be the defect's stable one anywhere in the gap, and at a high charge may include carriers that the host traps beside it. The supercell has 96 atoms, and its images lie 9.9 Å apart. There, at one mean-value k-point, away from Γ, VASP relaxed 117 defect structures with PBEsol, and then, with r²SCAN, each defect's best at each charge that it held. A relaxation stops, often at its first step in the second functional, once it is predicted to gain under 4 meV more in the first or 8 meV in the second, and that gain is counted. One that runs out of steps may have up to 50 meV left. The size correction (after Kumagai and Oba) uses a static permittivity of 7.4 to 10.7 by axis.", "A limit is the Fermi level at which the first of these native defects costs nothing, and says nothing of whether a dopant dissolves or is shallow.", "The remaining notes are on the crystal's structure and ground state.", "r²SCAN binds monovalent Cu in oxides too weakly against divalent Cu and the metal, by about 0.1 eV for each Cu atom in our test against measurement. So it makes Cu₂O unstable against CuO and Cu, though the real one is stable.", "r²SCAN puts Cu's and Ag's filled d levels too high, so such a compound's gap is typically 0.8 to 1.5 eV too narrow, and can close."], "caution": "Some of these results are doubtful; see the notes after them.", "values": {"host_band_gap_eV": 2.34, "p_type_limit_above_valence_band_eV": -1.54, "n_type_limit_below_conduction_band_eV": 1.05, "growth_for_these_limits": "the best for each doping", "are_only_lower_bounds": true}, "structure": {"cell": {"a": 2.864, "c": 11.775}, "sites": [["Ag", "1a", 0, 0, 0], ["Cu", "1d", "1/3", "2/3", 0.5], ["Al", "2i", "2/3", "1/3", 0.2606], ["O", "2g", 0, 0, 0.1794], ["O", "2h", "1/3", "2/3", 0.3421]], "relaxed_in": "r²SCAN", "starting_structure": "a calculated one from the Open Quantum Materials Database"}, "ground_state": {"method": "r²SCAN", "program": "our DFT code", "energy_above_hull_meV_per_atom": 27, "magnetic_order": "none"}, "notes_on_the_results": {"notes": ["Aligned by the mean electrostatic potential, HSE06's valence-band top lies 0.83 eV below r²SCAN's, and its conduction-band bottom 0.20 eV above r²SCAN's, whose gap is 1.31 eV with the supercell's settings. The chemical potentials are bounded by the crystal's competing phases, calculated in our DFT code with r²SCAN at 0 K, and by O₂ at 1000 K and 1 bar, with free energies from CODATA and the NIST-JANAF tables. Any lower form of its own formula is ignored. These energies put the crystal 27 meV per atom above its competing phases of other formulas, which is within the functional's error, so it is taken as level with them, which narrows the chemical potentials' range or fixes them.", "p-type limit: −1.54 eV, counted from the valence-band top into the gap, and so inside the band. Only with the Fermi level there would the O vacancy (2+) cost nothing. This is with chemical potentials, counted from the elements at 0 K, of 0.00 eV for Ag, −0.44 eV for Cu, −6.62 eV for Al and −1.10 eV for O, in equilibrium with elemental Ag, O₂ gas at 1000 K and 1 bar, solid Al₂O₃ from the Materials Project and solid CuO from the Materials Project.", "In that growth, with the Fermi level at the valence-band top, the formation energies, in the order in which the donors would pin it, are 3.08 eV for the O vacancy (2+), 3.09 eV for Al on Cu (2+), 4.71 eV for Ag on O (3+), 5.27 eV for Cu on O (3+), 9.30 eV for Al on O (5+), 5.96 eV for interstitial Al (3+), 4.58 eV for Al on Ag (2+), 4.93 eV for Ag on O (2+, spin 1/2), 5.32 eV for Cu on O (2+, spin 1/2), 8.81 eV for Al on O (3+), 6.45 eV for interstitial Al (2+, spin 1/2), 3.35 eV for the O vacancy (+, spin 1/2), 3.48 eV for interstitial Cu (+), 4.17 eV for Al on Cu (+, spin 1/2), 4.81 eV for interstitial Ag (+), 5.05 eV for Al on Ag (+, spin 1/2), 10.26 eV for Al on O (2+, spin 1/2), 5.64 eV for Ag on O (+), 5.77 eV for Cu on O (+), 7.43 eV for interstitial Al (+) and 12.10 eV for Al on O (+). Where a defect costs more at a greater charge, by these energies it never takes that charge with the Fermi level in the gap. Around the O vacancy (2+), its 3 nearest Al (at first 1.91 Å away) move about 0.25 Å outwards, and its nearest Ag (at first 2.11 Å away) moves about 0.05 Å inwards.", "n-type limit: 1.05 eV, counted from the conduction-band bottom into the gap. With the Fermi level there, the Ag vacancy (−) costs nothing. This is with chemical potentials, counted from the elements at 0 K, of 0.00 eV for Ag, −0.22 eV for Cu, −6.28 eV for Al and −1.32 eV for O, in equilibrium with elemental Ag, solid Al₂O₃ from the Materials Project, solid CuO from the Materials Project and solid CuAlO₂ from the Materials Project.", "In that growth, with the Fermi level at the conduction-band bottom, the formation energies, in the order in which the acceptors would pin it, are −1.05 eV for the Ag vacancy (−), −0.49 eV for Cu on Al (−, spin 1/2), −0.41 eV for the Cu vacancy (−), −0.10 eV for Cu on Al (2−), −0.05 eV for the Al vacancy (3−), 0.84 eV for O on Ag (2−, spin 1/2), 1.23 eV for Ag on Al (2−), 1.99 eV for O on Ag (3−), 1.60 eV for the Al vacancy (2−, spin 1/2), 2.30 eV for O on Al (2−, spin 1/2), 2.38 eV for interstitial O (2−), 1.33 eV for O on Ag (−), 4.27 eV for O on Al (3−), 2.54 eV for O on Cu (−), 3.17 eV for interstitial O (−, spin 1/2), 6.00 eV for O on Al (−), 7.26 eV for Cu on O (−), 8.40 eV for Ag on O (−) and 15.22 eV for Al on O (−). Where a defect costs more at a greater charge, by these energies it never takes that charge with the Fermi level in the gap. For a lower form of O on Al (3−) there is only a rough estimate from PBEsol, by which it would pin the Fermi level later. Around the Ag vacancy (−), its 2 nearest O (at first 2.11 Å away) move by under 0.05 Å on average.", "O on Ag (+), O on Cu (+), O on Al (+), Al on O (4+) and Ag on Al (−) are left out, since each doesn't hold that charge here, and takes electrons from the valence band or from distant atoms. O on Cu (3−), O on Cu (2−), O on Al (5−), O on Al (4−), Ag on O (3−), Ag on O (2−), Cu on O (3−), Cu on O (2−), Al on O (3−) and Al on O (2−) are left out, since each doesn't hold that charge here, and gives electrons to the conduction band or to distant atoms. Whether a defect holds a charge was tested only in PBEsol or r²SCAN, so a state that is left out might be held with the Fermi level between r²SCAN's band edge and HSE06's. The p-type limit lies beyond r²SCAN's own band edge, so such a state could pin the Fermi level sooner. Ag on Cu and Cu on Ag weren't calculated, being neutral at the ions' usual charges. But such an added ion may take another charge, so a limit may be too hopeful. A hole or an electron in a wide orbital that is made of a band's own states is taken to move with that band's edge from r²SCAN to HSE06. The formation energies above include that change, which is 0.20 eV for Al on O (2+, spin 1/2), 0.83 eV for the Al vacancy (2−, spin 1/2), 0.40 eV for Ag on O (−) and 0.40 eV for Al on O (−). Far inside a band, a charge state that wasn't calculated can form first. So may one that the defect doesn't hold at the band's edge. Such a limit can therefore be too hopeful, by up to about 1 eV."]}, "run_times": {"this_property": ["Our DFT code, r²SCAN single point (8 atoms, 128 k-points): 7 s on 4 vCPUs (AMD EPYC).", "Our DFT code, HSE06 single point with band energies (8 atoms, 300 k-points, bands at 4 k-points): 55 s on 16 vCPUs (AMD EPYC).", "Our DFT code, r²SCAN single point with band energies (8 atoms, 300 k-points, bands at 4 k-points): 6 s on 4 vCPUs (AMD EPYC).", "Our DFT code, r²SCAN DFPT Γ-point phonons, permittivity and Born charges with their ground state (8 atoms, 300 k-points, further k-points of its own for the field's response): 18 s on 16 vCPUs (AMD EPYC).", "pydefect, finite-size charge corrections, 157 runs: 2 to 4 s each on 4 vCPUs, summing to 6.6 min.", "Its runs, timed or not, include those on the perfect crystal, and any on an element, but not those behind its hull of competing phases."]}}